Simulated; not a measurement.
{"step": "SiCl2* → SiCl* + Cl*", "covered_by": "F*, 20 in the cell, or 14.8 a nm²", "face": "Mo₃Si(110)", "about": "Part of a network of reactions for the thermal atomic layer deposition of Mo3Si on itself. The slab was cut from the crystal at rev-vdW-DF2's lattice (a = 4.891 Å), and is 6.7 Å thick, with its lowest 44% of atoms held and Si outermost. In rev-vdW-DF2 it had the lowest surface energy of 15 endings of 5 low-index faces that aren't polar, each in its smallest cell, at chemical potentials midway between those of the film's equilibria with its two neighbouring solids. In rev-vdW-DF2's tests of this slab with Cl, CO and an adatom, a finer k-mesh than the energies' moved an energy of adsorption by up to 0.008 eV (0.5%), a wider cell (where the site was the same) by 0.005 eV (0.3%), and more held layers by 0.05 eV (3.1%), where the percentages are of those energies' mean size.", "method": "Plane-wave PAW DFT in our DFT code. rev-vdW-DF2 made the structures and vibrations, from starts that learned potentials proposed, and r²SCAN+rVV10, optB88-vdW and RPBE are single points on those structures. optB88-vdW is close kin to rev-vdW-DF2, so their agreement shows little. RPBE has no dispersion, so it binds large fragments too weakly, to the slab and to each other. A star marks what is adsorbed. Energies are electronic, with no zero-point energy unless they say so. PET-MAD ran with D3 dispersion. The slab is Mo48Si24, with its lowest 32 atoms held, in a cell of 1.35 nm² by 22.5 Å, with a dipole correction. Its k-mesh is 2×2 shifted for structures and 3×3 shifted for energies, which are extrapolated from a Gaussian smearing of 0.2 eV. Each energy had a search for lower electronic states. rev-vdW-DF2's also tested for a magnet, and the other methods have spin only where it found one. In a bond or a structure the slab's atoms are marked (s) and the layer's (l), and z is from the slab's highest atom under the layer alone. Atoms count as bonded within 1.22 times the sum of their covalent radii plus 0.1 Å, and hollows of different stacking aren't told apart. Wavenumbers are with the slab held still, so by the reduced mass the stretch of a bond to one of its atoms is too low, by up to about half where that atom is much the lighter. The layer is held still too, so the stretch of a heavy atom's bond to one of its light atoms can be several times too low. The layer's copies are spectators, and whatever the equation names is added to them. Every structure has that same count, which stay whole on the slab but are arranged anew, and its energy is taken against the layer alone, as its own search arranged it, which needn't be the lowest way. What is added can squeeze the spectators into the rest of a small cell, which can cost more than on a wide face at this coverage. Only a metal atom that is added, bare or in a complex, may bond to spectators, and not if one of its ligands is their like. Any other bond to one counts as another species, and so as another step. Whether such a layer would form, or last at a process's temperature, isn't tested here. Each reactant and product is at its lowest found, in a cell of its own with the whole layer.", "the_layer_alone_in_rev-vdW-DF2": {"copies_by_their_bonds": {"F to 1 Mo and 1 Si": 13, "F to 1 Si": 7}, "it_rebuilds_the_face": "It moves atoms of the slab by up to about 1.2 Å."}, "search": "The learned potential PET-MAD began 18 scans and 40 guesses with the bonds half made, tried tops in 80 further arrangements of the spectators, and refined the lowest. DFT tried 1 of its lowest paths, and a lower one may exist. Moves between sites, of the spectators too, are taken to be faster than the step.", "known_errors": ["Against 15 barriers of small molecules on Ru, Rh, Ir and NiAl, derived from measurements (three are those of functionals that match molecular beams, one of them RPBE), the mean absolute error was 0.41 eV (46% of the mean size) in rev-vdW-DF2, 0.50 (55%) in r²SCAN+rVV10, 0.35 (39%) in optB88-vdW and 0.16 (18%) in RPBE. On average rev-vdW-DF2 put the 7 from the gas 0.56 eV (77%) too low, the 5 splittings on the surface 0.29 eV (31%) too low and the 3 recombinations 0.28 eV (22%) too high. In rev-vdW-DF2, 29 differences between them of over 0.2 eV (0.87 on average) were 58% off, and 86% had the right sign. So rev-vdW-DF2 missed our pass mark (0.2 eV and 25%, with differences under 50% off and 85% right in sign). RPBE met it. Trends between faces are barely tested. No measured case had a halogen, a precursor or a large ligand, or was on Mo or a silicide.", "That check is of clean faces. Among spectators only two values were checked, water's binding among O on Ru and CO's barrier to burning among O on Rh (with 0.44 of a layer, against the measured 0.5), and the mean absolute error was 0.18 eV (20% of the mean size) in rev-vdW-DF2, 0.33 (37%) in r²SCAN+rVV10, 0.18 (21%) in optB88-vdW and 0.27 (30%) in RPBE. These are too few for a pass.", "A lower arrangement may exist. A fragment that is no step's reactant has seldom had such a start.", "Of 161 random states and tops on covered faces, a search twice as long from another seed found one lower by over 0.1 eV for 29 (18%), by 1.12 eV at most, and only a higher one for 25. It found one for 1 of the 2 that had none.", "In 14 random cases with no spin in the narrower cells, VASP's r²SCAN+rVV10 gave the saddles' heights over their two ends within 0.008 eV of this program's on average (1.0% of their mean size), and 0.04 eV at worst."], "outcome": "On the lowest proposed path DFT couldn't converge this step's saddle, so the barrier is only an estimate, which may be too high or too low. The top is no stationary point: DFT relaxed it with its reacting coordinates held where PET-MAD's path was highest, and with springs on any other bond within the adsorbate that was about to part. ", "top_above_the_reactants_eV": {"clean": {"rev-vdW-DF2": 0.42, "r²SCAN+rVV10": 0.46, "optB88-vdW": 0.44, "RPBE": 0.31}}, "top_above_the_free_molecule_eV": {"clean": {"rev-vdW-DF2": -1.96, "r²SCAN+rVV10": -2.21, "optB88-vdW": -1.89, "RPBE": -1.35}}, "top_above_the_products_eV": {"clean": {"rev-vdW-DF2": 0.41, "r²SCAN+rVV10": 0.48, "optB88-vdW": 0.39, "RPBE": 0.33}}, "reaction_energy_eV": {"covered": {"rev-vdW-DF2": 0.14, "r²SCAN+rVV10": 0.13, "optB88-vdW": 0.07, "RPBE": 0.25, "range": "0.18 eV, 122% of their mean size (0.07 eV without RPBE)", "signs": "agree"}, "clean": {"rev-vdW-DF2": 0.01, "r²SCAN+rVV10": -0.02, "optB88-vdW": 0.05, "RPBE": -0.03}}, "in_rev-vdW-DF2": {"apart": {"SiCl2*": "Si to 1 Mo and 1 Si", "Cl*": "Cl to 2 Mo", "SiCl*": "Si to 2 Mo and 2 Si"}, "at_the_top": {"bonds_to_the_slab_Å": {"Si2–Mo(s)": [2.42, 2.43], "Si2–Si(s)": [2.55, 2.56], "Cl3–Mo(s)": [2.3]}, "own_bonds_Å": {"Cl1–Si2": 2.01}, "bader_charge_e": -0.29, "bader_charges_e": {"Cl1": -0.65, "Si2": 0.77, "Cl3": -0.41}, "work_function_eV": {"the_layer_alone": 6.33, "with_it": 6.15}, "wavenumbers_cm-1": "66 90 163 191 219 229 289 304 625", "to_the_nearest_spectators_Å": ["Cl3–F(l) 2.71", "Si2–F(l) 2.78", "Si2–F(l) 2.78"]}}, "doubts": ["The barrier to getting through the layer from the gas has no estimate here, and may be what limits this step.", "Some of these results are doubtful; see the notes after them."], "notes_on_the_results": {"doubts": ["SiCl2*, with the layer, moves an atom of the slab by about 1.23 Å, so it doesn't simply lie on the face as that was cut.", "SiCl*, with the layer, moves an atom of the slab by about 1.39 Å, so it doesn't simply lie on the face as that was cut.", "The top, with the layer, moves an atom of the slab by about 1.2 Å, so it doesn't simply lie on the face as that was cut."]}, "run_times": ["a search for a fragment's layers with the learned potential PET-MAD (104 atoms): 5,550 s on 16 vCPUs (AMD EPYC).", "anneals by molecular dynamics, and relaxations with a learned potential, and not DFT (92 atoms): 136 s on one shared H100.", "relaxations with a learned potential, and not DFT (92 atoms): 2 s on one shared H100.", "rev-vdW-DF2 relaxation of a slab in our DFT code, 5 runs (92 atoms): 102 to 368 s each on 16 vCPUs (AMD EPYC, Intel Xeon).", "rev-vdW-DF2 single point on a slab in our DFT code, with a search for lower electronic states, 5 runs (92 to 95 atoms): 34 to 366 s each on 16 vCPUs (AMD EPYC, Intel Xeon).", "a search for a fragment's poses with the learned potential PET-MAD (75 atoms): 285 s on 16 vCPUs (AMD EPYC).", "a search for a step's saddles with the learned potential PET-MAD, 2 runs (75 to 95 atoms): 618 to 1,886 s each on 16 vCPUs (AMD EPYC, Intel Xeon).", "a search for a fragment's poses among spectators with the learned potential PET-MAD (95 atoms): 1,867 s on 16 vCPUs (Intel Xeon).", "rev-vdW-DF2 search for a saddle and its ends in our DFT code, with the learned potential PET-MAD choosing the steps (95 atoms): 6,818 s on 16 vCPUs (Intel Xeon).", "r²SCAN+rVV10 single point on a slab in our DFT code, with a search for lower electronic states, 3 runs (92 to 95 atoms): 153 to 704 s each on 16 vCPUs (AMD EPYC, Intel Xeon).", "optB88-vdW single point on a slab in our DFT code, with a search for lower electronic states, 3 runs (92 to 95 atoms): 39 to 112 s each on 16 vCPUs (AMD EPYC, Intel Xeon).", "RPBE single point on a slab in our DFT code, with a search for lower electronic states, 3 runs (92 to 95 atoms): 35 to 63 s each on 16 vCPUs (AMD EPYC).", "rev-vdW-DF2 force constants of an adsorbate by finite differences in our DFT code (95 atoms): 478 s on 16 vCPUs (Intel Xeon)."]}